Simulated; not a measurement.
{"formula": "Rh2O3", "space_group": "R-3c", "property": "the gap in a hybrid that is tuned to an exact condition in this crystal", "method": {"name": "an optimally tuned hybrid, starting from the crystal as relaxed in r²SCAN", "program": "Our DFT code; Quantum ESPRESSO 7.5 and the patched development version 8.0dev_s227 for the tuning; Wannier90 4.0.3", "run_in": "an optimally tuned hybrid with spin–orbit coupling", "in_general": "It is a PBE-based variant of Wing et al.'s hybrid (arXiv:2012.03278). Exact exchange has a share 1/ε∞ at long range. At short range it is tuned until removing an electron from a valence Wannier function costs its level's depth. Elements beyond Ni bring spin–orbit coupling. On 16 simple solids' measured cells, ours missed measured gaps by 0.13 eV on average, 0.4 at worst, allowing for omitted zero-point motion. Quantum ESPRESSO gives the energies, Wannier90 the function, pydefect the images' term and our DFT code the bands. Our own scripts find the share and the function's level and spread, and take spin–orbit coupling and off-mesh edges from a simpler hybrid.", "caveats": ["With r²SCAN's permittivity in place of a hybrid's, this version's gaps lay 0.1 eV under the published method's on average in 16 solids, and 0.3 eV under at most."]}, "notes": ["The crystal as relaxed in r²SCAN was calculated, with no atom moved, in a hybrid based on PBE whose share of exact exchange changes smoothly with the distance between electrons, from one value to another, and is half-way at 1.3 Å. That distance, set by a range parameter of 0.2 per bohr, is held fixed. Quantum ESPRESSO and Wannier90 tuned the share, and our DFT code gave the bands.", "The share at short range was tuned on a Wannier function of the topmost isolated valence bands (6 per formula unit), the one whose mean level was highest in a first trial. Its centre is at Rh, and its spread is 3.41 Å²."], "structure": {"cell": {"a": 5.139, "c": 13.879}, "sites": [["Rh", "12c", 0, 0, 0.151], ["O", "18e", 0.2998, 0, 0.25]], "relaxed_in": "r²SCAN", "starting_structure": "a calculated one from the Materials Project"}, "values": {"band_gap_by_the_optimally_tuned_hybrid_in_eV": 1.52, "excess_of_the_least_direct_gap_over_the_band_gap_by_the_optimally_tuned_hybrid_in_eV": 0.2, "tuned_share_of_exact_exchange_at_short_range_in_%": 11, "spread_of_the_Wannier_function_that_it's_tuned_on_in_Å²": 3.41}, "notes_on_the_results": {"notes": ["At long range the share is 7.0%, the inverse of the electronic permittivity, which by perturbation theory in r²SCAN is 14.2, the mean of the principal values 13.7, 13.7 and 15.3.", "In exact theory, taking an electron out of the highest filled level costs just that level's depth. A solid's bands are too spread out to show whether a hybrid obeys this, so it is asked of the function. In a cell of 60 atoms, with 0.17 eV added for the hole's periodic images, taking the electron out cost 0.20 eV more than the depth at a share of 3%, and within 0.01 eV of the depth at a share of 11%. A straight line through those gives the tuned share, 11.0%. An error of a tenth in the images' term would move that by 0.7 points.", "Band gap in the tuned hybrid, with spin–orbit coupling: 1.52 eV, indirect, from Γ to the zone-boundary point k = (0, 0.5, 1). The least direct gap is 1.72 eV, at a point near k = (0, 0.22, 0.27). Without the coupling the band gap is the same. Here k is in the reciprocal axes of the conventional cell."]}, "run_times": {"this_calculation": ["Our DFT code, r²SCAN DFPT permittivity and Born charges with their ground state (10 atoms, 6×6×6 k-mesh, 6×6×6 k-mesh for the field's response in a reduced basis): 1.9 min on 16 vCPUs (Intel Xeon).", "pydefect, image-charge correction: 2 s on 4 vCPUs (AMD EPYC).", "Our DFT code, PBE-based global hybrid single point (10 atoms, 196 k-points): 19 s on 16 vCPUs (AMD EPYC).", "Our DFT code, PBE-based global hybrid single point with band energies (10 atoms, 196 k-points, bands at 2 k-points): 42 s on 16 vCPUs (AMD EPYC).", "Our DFT code, range-separated hybrid single point (10 atoms, 196 k-points): 22 s on 16 vCPUs (Intel Xeon).", "Our DFT code, r²SCAN+SOC single point with band energies (10 atoms, 5×5×5 k-mesh, with a search for the band edges over many further k-points): 52 s on 16 vCPUs (Intel Xeon).", "Our DFT code, PBE-based global hybrid+SOC single point with band energies (10 atoms, 196 k-points, bands at 2 k-points): 6.1 min on 16 vCPUs (Intel Xeon)."]}}